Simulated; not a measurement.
{"formula": "EuMnCoGe2", "space_group": "I-4m2", "property": "band gap", "method": {"name": "HSE06, without phonons or spin–orbit coupling", "program": "dft", "known_error": "In our tests HSE06 closed several narrow gaps, of up to 0.3 eV, and an optical one of 0.75 eV. A zero can also be false where the real crystal has a lower symmetry."}, "notes": ["The remaining notes are on the crystal's structure and ground state.", "r²SCAN puts Eu's filled 4f levels too high, which narrows the gap of a compound of divalent Eu or closes it, and its volume can be 5% too small. r²SCAN puts the magnetic metals Cr, Fe and Co too low in energy beside many of their compounds, so one that has been made can seem unstable, most of all where that element is among its competing phases.", "r²SCAN can give a metal moments that are too large, or that the real one lacks, and can choose the wrong order."], "values": {"band_gap_eV": 0.0}, "structure": {"cell": {"a": 4.146, "c": 10.462}, "sites": [["Eu", "2a", 0, 0, 0], ["Mn", "2c", 0, 0.5, 0.25], ["Co", "2d", 0, 0.5, 0.75], ["Ge", "4e", 0, 0, 0.3746]], "relaxed_in": "r²SCAN", "starting_structure": "a calculated one from the Open Quantum Materials Database"}, "ground_state": {"method": "r²SCAN", "program": "dft", "energy_above_hull_meV_per_atom": 28, "band_gap_eV": 0.0, "magnetic_order": "ferrimagnetic"}, "notes_on_the_results": {"notes": ["Neither spin has a gap at the Fermi level in HSE06."]}, "run_times": {"this_property": ["HSE06 single point with band energies, 2 runs (5 atoms, 243 k-points, bands at 9 k-points, spin-polarised): 26 to 34 s each on 16 vCPUs (AMD EPYC).", "PBEsol+U single point, 2 runs (5 atoms, 32 k-points, spin-polarised): 6 s each on 4 vCPUs (Intel Xeon).", "PBEsol+U search for the lowest filling of the orbitals (5 atoms, 32 k-points, spin-polarised, light settings): 12 s on 4 vCPUs (Intel Xeon).", "Together these used 18 vCPU-minutes."]}}